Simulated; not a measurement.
{"formula": "HfZr2N4", "space_group": "Cmcm", "property": "phonon spectrum", "method": {"name": "harmonic phonons by finite displacements in r²SCAN", "program": "Our DFT code for the forces and phonopy 4.13 for the interpolation, with our own scripts for the force constants and sums", "known_error": "In our tests of r²SCAN, 11 of 136 crystals with a measured structure had an imaginary mode, and in 7 crystals whose lowest mode was at 20i to 73i cm⁻¹, VASP's lay within 9 cm⁻¹ of it."}, "notes": ["The force constants are from frozen waves at 12 distinct wavevectors, on a superlattice that is at least 13 Å across.", "The LO–TO splitting is from Born charges and ε∞ found by perturbation theory in our DFT code with r²SCAN.", "The optical frequencies at Γ are without the shift of the longitudinal modes.", "The zone's boundary is listed only where a wave doubles the cell.", "The dispersion's lines are in the reciprocal axes of the conventional cell, and run from Γ up to the wave that doubles the primitive cell. A point with * is interpolated, which is least sure for the lowest branches, and can make a real mode imaginary. At ζ = 0 the longitudinal modes have their shift for that direction.", "A negative frequency is an imaginary one.", "Wavevectors q are in the reciprocal axes of the conventional cell. After ≡ comes the shortest equivalent one.", "The values leave out spin–orbit coupling."], "caution": "Some of these results are doubtful; see the notes after them.", "structure": {"cell": {"a": 3.112, "b": 10.432, "c": 10.482}, "sites": [["Hf", "4c", 0, 0.1163, 0.25], ["Zr", "8f", 0, 0.3686, 0.0742], ["N", "4a", 0, 0, 0], ["N", "4c", 0, 0.4769, 0.25], ["N", "8f", 0, 0.271, 0.6224]], "relaxed_in": "r²SCAN", "starting_structure": "a calculated one from the Alexandria database"}, "values": {"has_imaginary_modes": true, "most_imaginary_frequency_cm-1": -39, "most_imaginary_at": "Γ", "highest_frequency_cm-1": 724, "optical_frequencies_at_gamma_cm-1": [-39, 54, 59, 66, 122, 125, 128, 129, 160, 167, 189, 214, 235, 242, 259, 262, 263, 315, 346, 367, 399, 402, 409, 418, 422, 441, 452, 457, 498, 503, 528, 537, 540, 567, 652, 681, 690, 696, 708], "highest_longitudinal_frequency_at_gamma_cm-1": 722, "frequencies_at_zone_boundary_cm-1": {"q = (1, 0, 0) ≡ (0, 1, 0)": [32, 48, 51, 83, 92, 95, 96, 106, 115, 122, 123, 130, 196, 197, 227, 239, 278, 290, 306, 327, 344, 360, 362, 365, 380, 407, 431, 434, 435, 436, 455, 490, 491, 506, 522, 542, 631, 668, 696, 700, 722, 722], "q = (0, 0, 1/2)": [37, 37, 56, 56, 64, 64, 98, 98, 114, 114, 127, 127, 199, 199, 223, 223, 263, 263, 266, 266, 333, 333, 396, 396, 406, 406, 444, 444, 451, 451, 501, 501, 533, 533, 535, 535, 652, 652, 685, 685, 704, 704], "q = (1/2, 1/2, 0)": [47, 86, 93, 105, 133, 151, 151, 158, 164, 173, 216, 220, 221, 242, 264, 294, 302, 308, 348, 355, 376, 388, 424, 425, 426, 470, 478, 489, 503, 514, 531, 535, 537, 553, 556, 572, 578, 603, 614, 636, 691, 699], "q = (1, 0, 1/2) ≡ (0, 1, 1/2)": [49, 49, 72, 72, 88, 88, 96, 96, 120, 120, 129, 129, 207, 207, 224, 224, 294, 294, 310, 310, 350, 350, 376, 376, 379, 379, 418, 418, 441, 441, 496, 496, 499, 499, 521, 521, 649, 649, 697, 697, 724, 724], "q = (1/2, 1/2, 1/2)": [54, 54, 113, 113, 140, 140, 156, 156, 163, 163, 220, 220, 232, 232, 282, 282, 303, 303, 351, 351, 386, 386, 422, 422, 451, 451, 485, 485, 506, 506, 533, 533, 543, 543, 568, 568, 584, 584, 630, 630, 695, 695]}, "dispersion_cm-1": {"(ζ, 0, 0)": {"ζ = 0": [-39, 0, 0, 0, 54, 59, 67, 122, 125, 128, 129, 160, 167, 189, 214, 235, 242, 262, 263, 315, 346, 367, 399, 402, 409, 418, 422, 440, 452, 457, 498, 502, 528, 537, 540, 567, 652, 653, 681, 690, 696, 708], "ζ = 1/2*": [33, 77, 104, 120, 138, 142, 148, 157, 163, 171, 216, 221, 226, 232, 264, 296, 304, 315, 346, 352, 374, 389, 413, 433, 445, 465, 488, 490, 493, 515, 518, 532, 549, 551, 558, 571, 586, 594, 613, 637, 692, 697], "ζ = 1": [32, 48, 51, 83, 92, 95, 96, 106, 115, 122, 123, 130, 196, 197, 227, 239, 278, 290, 306, 327, 344, 360, 362, 365, 380, 407, 431, 434, 435, 436, 455, 490, 491, 506, 522, 542, 631, 668, 696, 700, 722, 722]}, "(0, ζ, 0)": {"ζ = 0": [-39, 0, 0, 0, 54, 59, 66, 122, 125, 128, 129, 162, 167, 189, 216, 235, 242, 259, 263, 315, 346, 367, 383, 399, 402, 418, 422, 441, 452, 457, 498, 503, 528, 535, 537, 567, 623, 671, 681, 690, 696, 722], "ζ = 1/2*": [37, 53, 56, 66, 71, 84, 92, 99, 112, 121, 128, 149, 160, 196, 215, 250, 271, 302, 304, 308, 323, 349, 372, 396, 396, 409, 427, 431, 438, 439, 492, 494, 509, 511, 526, 559, 628, 668, 688, 696, 714, 724], "ζ = 1": [32, 48, 51, 83, 92, 95, 96, 106, 115, 122, 123, 130, 196, 197, 227, 239, 278, 290, 306, 327, 344, 360, 362, 365, 380, 407, 431, 434, 435, 436, 455, 490, 491, 506, 522, 542, 631, 668, 696, 700, 722, 722]}, "(0, 0, ζ)": {"ζ = 0": [0, 0, 0, 39, 54, 59, 66, 122, 125, 128, 129, 160, 179, 189, 214, 242, 259, 262, 263, 267, 315, 346, 399, 402, 409, 418, 422, 441, 452, 457, 498, 503, 528, 531, 537, 540, 651, 652, 681, 690, 699, 708], "ζ = 1/4*": [20, 33, 48, 48, 55, 61, 66, 115, 121, 126, 128, 140, 186, 201, 213, 237, 260, 263, 264, 268, 321, 343, 399, 401, 402, 414, 432, 445, 451, 455, 499, 503, 529, 533, 537, 538, 651, 652, 682, 688, 701, 707], "ζ = 1/2": [37, 37, 56, 56, 64, 64, 98, 98, 114, 114, 127, 127, 199, 199, 223, 223, 263, 263, 266, 266, 333, 333, 396, 396, 406, 406, 444, 444, 451, 451, 501, 501, 533, 533, 535, 535, 652, 652, 685, 685, 704, 704]}}, "density_of_states": {"bin_width_cm-1": 40, "percent_of_modes": [0, 5, 8, 8, 6, 6, 6, 7, 3, 6, 7, 7, 8, 9, 2, 3, 5, 6, 0], "percent_imaginary": "<0.1"}, "mean_frequency_cm-1": null, "zero_point_energy_meV_per_atom": null, "vibrational_entropy_J_per_K_mol_atoms": null, "isochoric_heat_capacity_J_per_K_mol_atoms": null}, "ground_state": {"method": "r²SCAN", "program": "our DFT code", "energy_above_hull_meV_per_atom": 59, "magnetic_order": "none"}, "notes_on_the_results": {"notes": ["There are imaginary modes at 1 of the 12 wavevectors that were calculated. The lowest calculated mode is 39i cm⁻¹ at Γ. It has 41% of its kinetic energy on Zr, 32% on N and 27% on Hf. N moves furthest. So the crystal would distort at 0 K, unless zero-point motion prevents it. Heat can make such a structure stable, which harmonic phonons can't show.", "The sums over the modes don't count as values, since they need every mode to be real. With every imaginary mode taken as a real one of the same size, the sums over the zone give a mean frequency of 359 cm⁻¹, a zero-point energy of 66.8 meV per atom, and at 298 K an entropy of 19.7 and a heat capacity of 19.0 J/(K·mol of atoms).", "The remaining notes are on the crystal's structure and ground state.", "In r²SCAN, a gap as narrow as this crystal's is often half the real one, or less."]}, "run_times": {"this_property": ["Our DFT code, r²SCAN single point, 68 runs: from 21 s (14 atoms, 384 k-points) to 5.6 min (84 atoms, 64 k-points) on 16 vCPUs, summing to 2.6 h.", "Our DFT code, r²SCAN single point, 28 runs: from 63 s (14 atoms, 384 k-points) to 11 min (42 atoms, 128 k-points) on 4 vCPUs, summing to 1.8 h.", "Our DFT code, r²SCAN single point, 20 runs: from 4 s (28 atoms, 192 k-points) to 8 s (84 atoms, 64 k-points) on one H100 GPU, summing to 2.2 min.", "Our DFT code, r²SCAN DFPT permittivity and Born charges with their ground state (14 atoms, 240 k-points, further k-points of its own for the field's response): 5.3 min on 4 vCPUs (Intel Xeon Platinum 8259CL).", "phonopy, phonon spectrum and thermal properties from given force constants (14 atoms): 12 s on 4 vCPUs (Intel Xeon).", "phonopy, phonon density of states from given force constants (14 atoms): 3 s on 4 vCPUs (AMD EPYC).", "phonopy, phonon dispersion from given force constants (14 atoms): 1 s on 4 vCPUs (Intel Xeon).", "Together these used 49 vCPU-hours and 2.2 min of an H100."]}}